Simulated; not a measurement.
{"formula": "Sr2MnNbO6", "space_group": "I4/m", "property": "magnetic ordering temperature, exchange couplings and magnons", "method": {"name": "r²SCAN+U (U = 1.7 eV on Mn) fit to collinear orders' energies, with a classical Monte Carlo", "program": "The DFT code and UppASD 6.0.2", "known_error": "On oxides and fluorides with a U it was mostly too low, and came within a quarter of the measured ordering temperature for 7 of 9 in our first test but only 1 of 11 in a second, where it gave 0.1 to 2 times the measured one, and it was far too high for a ferromagnetic iodide."}, "notes": ["These values belong to the calculated collinear order, which may well not be the real one, and another order would have others.", "The couplings are from the energies of collinear orders, with the relaxed crystal held. 14 runs were made, in cells of up to 40 atoms. The k-meshes have 36 to 90 points.", "The model leaves out anisotropy, which can hold a collinear order against a small gain.", "The Curie–Weiss temperature is much rougher than an ordering temperature, and can have the wrong sign where couplings compete.", "A coupling's neighbours are the number of such pairs that an atom of its first site has, on average.", "With the same couplings, quantum spins S would have mean-field and Curie–Weiss temperatures (S + 1)/S times as large as these classical ones.", "With a U the couplings and magnons may still be too strong. Classical spins order too low, which can hide that in the temperature.", "The remaining notes are on the crystal's structure and ground state.", "In our tests on oxides, the gap in r²SCAN with a U missed measured ones by 0.5 eV on average, and was about as often too wide as too narrow.", "r²SCAN+U can choose the wrong magnetic order, or give one to a crystal that really has none."], "caution": "Some of these results are doubtful; see the notes after them.", "values": {"neel_temperature_K": null, "mean_field_temperature_K": null, "curie_weiss_temperature_K": -41, "model_keeps_the_order": false, "magnon_bandwidth_meV": null, "mean_spins_with_what_they_induce_μB": {"Mn": 4.0}, "chief_couplings": [{"pair": "Mn–Mn", "distance_Å": 5.46, "neighbours": 4, "spins": "opposed", "J_meV": -1.23}, {"pair": "Mn–Mn", "distance_Å": 5.7, "neighbours": 8, "spins": "half opposed", "J_meV": -0.57}, {"pair": "Mn–Mn", "distance_Å": 7.72, "neighbours": 4, "spins": "parallel", "J_meV": 0.83}, {"pair": "Mn–Mn", "distance_Å": 8.38, "neighbours": 2, "spins": "parallel", "J_meV": -2.26}]}, "structure": {"cell": {"a": 5.46, "c": 8.385}, "sites": [["Sr", "4d", 0, 0.5, 0.25], ["Mn", "2a", 0, 0, 0], ["Nb", "2b", 0, 0, 0.5], ["O", "4e", 0, 0, 0.2651], ["O", "8h", 0.2053, 0.2864, 0]], "relaxed_in": "r²SCAN+U (U = 1.7 eV on Mn)", "starting_structure": "a calculated one from the Open Quantum Materials Database"}, "ground_state": {"method": "r²SCAN+U", "program": "dft", "energy_above_hull_meV_per_atom": 0, "magnetic_order": "antiferromagnetic"}, "notes_on_the_results": {"notes": ["They are fitted to E = −Σ J e·e over pairs of unit vectors, so a positive J favours parallel spins. There are 4 couplings, out to 8.4 Å, which take in those of longer bonds. The fit misses the energies by 0.08 meV per spin, where those energies span 12 meV per spin. One of the orders lies 4.5 meV per spin below the calculated order.", "All of one atom's couplings add up to: Mn +3.74 meV. In such a sum each counts as positive where it favours this order. In the model, parallel spins lie 7.2 meV per spin above this order, with the structure held.", "Cooled in UppASD, the model ends in a spiral or canted state, 4.5 meV per spin below this order. That gain is 70.7% of the cooled state's energy. In that state the Mn–Mn pairs at 5.70 Å that are opposed in this order have a mean cosine of 0.00, and the Mn–Mn pairs at 8.38 Å that are parallel in this order have a mean cosine of −1.00.", "In a classical Monte Carlo (UppASD) the cooled state orders at 38 K, against 49 K in mean field. Since that state isn't the collinear order that was calculated, neither of its temperatures is given as a value.", "The remaining notes are on the crystal's structure and ground state.", "The crystal's relaxation began in space group P-1 with 10 atoms in the primitive cell, and ended within 0.03 Å of the higher symmetry of space group I4/m.", "In rougher runs, whose k-points may differ, another magnetic order lies only 1.2 meV per Mn above the one that is given, and has a gap in r²SCAN+U that is about 0.7 eV wider."]}, "run_times": {"this_property": ["r²SCAN+U single point, 14 runs (spin-polarised): from 14 s (20 atoms, 72 k-points) to 49 s (40 atoms, 36 k-points) on 16 vCPUs, summing to 6.7 min.", "UppASD, classical Heisenberg Monte Carlo temperature scan with the model's ground state (2 spins and 18 couplings per cell, supercells of some thousands of spins): 30 s on 16 vCPUs (Intel Xeon).", "Together these used 1.9 vCPU-hours."]}}